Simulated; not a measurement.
{"formula": "GaN", "crystal": "GaN", "space_group": "P6_3mc", "property": "how much a point defect lowers the lattice thermal conductivity", "of": {"defect": "W on Ga's site", "site": "2b (0.3333, 0.6667, 0)", "charge": 1, "unpaired_electrons": 2, "guest's_distance_from_that_site_in_r²SCAN_Å": 0.09, "masses_amu": {"W": 183.8, "Ga": 69.7}, "1e20_per_cm3_as_percent_of_the_atoms": 0.11}, "series": ["Defects on Ga's site in GaN, at a charge of +1, as scatterers of heat", "W on Ga's site in GaN, at each charge, as a scatterer of heat", "W on Ga's site in different crystals, at a charge of +1, as a scatterer of heat"], "method": {"programs": "VASP 6.6.1 for the forces, phono3py 4.13 for three-phonon scattering and the Boltzmann equation, FourPhonon 1.3 for four-phonon scattering, and our own scripts for the sum over the three lowest branches, isotope scattering (by Tamura's formula), relaxations, force constants and T-matrix", "steps": ["The defect's spin and starting structure were taken from a separate search of ours in VASP, among several structures.", "It was relaxed in r²SCAN in supercells of 72 and 192 sites, and from r²SCAN's structure in HSE06 and in PBEsol in 72, each at that method's own lattice constants, in a uniform background charge, with its spin held. Since one k-point can distort a defect in the small supercell, r²SCAN relaxed it there with 3 symmetric ones, and the force that one alone then leaves was taken out of the other two methods' relaxations. Its distances and stretching constants are given for the large supercell in r²SCAN, and for the small one in the other two. ", "In each of those, force constants were calculated for the guest and its first neighbours, and for any far-moved or spin-bearing atoms and their neighbours, by moves of ±0.02 Å, with symmetry used for equivalent atoms. In r²SCAN's small supercell that was done for the nearest 18 atoms, out to about the second neighbours, and every method takes the outer ones' part from there. HSE06 and PBEsol take the change from the small supercell to the large one from r²SCAN. Further out, to about 9 Å, the change in the force constants comes from the defect's strain and the pure crystal's third-order constants.", "Each phonon's rate of scattering is the T-matrix's, which holds to all orders for one defect in an endless crystal (after Mingo and others, 2010). It's averaged over the defect's orientations, multiplied by the concentration, and added to the phonon's other rates. A rate that is given for a frequency is a weighted mean over the phonons within about 12% of it, each scaled to it as the fourth power (or within about 20% and as the square, for the pure crystal's). So near a sharp resonance it can be far from the rate at that very frequency. Mass and bonds interfere, so their separate parts don't add up to the whole. A resonance here is a frequency at which one scattering channel's phase shift rises through an odd multiple of π/2, where that channel scatters as strongly as it can. It may be sharp or very broad, and is counted only if the shift goes on by at least 0.1π before it falls back. The shifts are found with the crystal's spectrum smoothed over about 0.2% of its highest frequency, so a resonance that needs a sharper feature of that spectrum, such as a flat band's edge, isn't counted. In 200 tests on coarser grids of frequencies and wavevectors, 96% gave the same result within 3%. In the others the lowest resonance moved by up to 60%, or was found on only one grid.", "The pure crystal was relaxed in each method, at 0 K and with no thermal expansion. HSE06's was relaxed in r²SCAN with the hybrid's change in the forces and stress added, as found in a supercell of 72 atoms.", "Its harmonic force constants come from moving each atom by ±0.02 Å, in r²SCAN in a supercell of 192 atoms. HSE06's and PBEsol's are those, plus the method's own difference from r²SCAN in 72 atoms. Each supercell has one k-point, away from Γ, and a cutoff of 420 eV. The dipoles' long-range part has VASP's Born charges in PBEsol, and the electronic permittivity in r²SCAN from our DFT code. It's multiplied by 1.05 in HSE06 and 0.91 in PBEsol, as fitted to their distant force constants.", "Its third- and fourth-order constants were fitted to the forces in small, randomly shaken supercells, in r²SCAN and in PBEsol. HSE06 has no fit of its own. It takes r²SCAN's, with the third order multiplied by 0.99, the ratio of the two methods' cubic forces in one shaken supercell.", "The conductivity is the lattice's alone, with three-phonon, four-phonon and natural isotope scattering, and is a mean over directions unless one is named. Relaxation times were summed over a mesh of 10,935 wavevectors, except in the three lowest branches, which our own script summed over 6,000 distinct ones that crowd towards Γ. There the three- and four-phonon rates are interpolated, with the three-phonon ones near Γ calculated on meshes two and four times as fine. For longer waves than were calculated, both are taken to fall as the square of the frequency. What the full solution of the Boltzmann equation adds to the relaxation times' result was taken from a mesh of 2,025 wavevectors, and the tunnelling between branches was added."], "known_error": "This method missed our pass mark against measurements at 300 K. For 11 impurities that give few free carriers, r²SCAN's added thermal resistivity is typically off by a factor of 1.6, either way, where the mark was 1.5. The worst three are off by 2.5 to 3, and the conductivity itself typically by 22%. Of 21 pairs of their samples that differ clearly, 15 are in the right order. A twelfth impurity gave no result. It's much worse for dopants that give free carriers. For five in Si, 3C-SiC and GaN, the measured added resistivity is typically four times r²SCAN's, and can be far more, probably because the carriers' own scattering is left out. So these values aren't those of a crystal with that many free carriers. The change in the force constants is cut off beyond the nearest atoms, in every method alike. Against r²SCAN's own forces for a frozen sound wave, on ten dopants, that put the bonds' part of the scattering off by about 10% in the middle of the acoustic band, and by a typical factor of 1.5 (2.7 at worst) at the lowest frequencies tested, either way. Against published calculations of 12 defects, r²SCAN's added resistivity is within 40% for nine. For three shallow dopants it's about two to four times smaller than theirs, which we haven't explained."}, "results": {"r²SCAN": {"mean_conductivity_at_300_K_without_free_carriers_W_per_m_K": {"pure": 236, "1e17 per cm³": 235, "1e18 per cm³": 227, "1e19 per cm³": 184, "1e20 per cm³": 92.4, "1e21 per cm³": 29.3}, "defects_per_cm3_that_lower_it_by": {"a tenth": 3.1e+18, "half": 5.4e+19}, "with_1e20_defects_per_cm3": {"fall_at_300_K_percent": 61, "added_thermal_resistivity_at_300_K_m_K_per_kW": 6.6, "conductivity_at_300_K_with_part_of_the_scattering_W_per_m_K": {"the change of mass alone": 112, "the change of the bonds alone": 154}, "other_conductivities_W_per_m_K": {"across c, at 300 K": {"pure": 234, "with_defects": 92.5}, "along c, at 300 K": {"pure": 241, "with_defects": 92.3}, "at 200 K": {"pure": 388, "with_defects": 121}, "at 400 K": {"pure": 169, "with_defects": 76.4}, "at 600 K": {"pure": 106, "with_defects": 57.5}, "with boundaries that limit free paths to 20 nm, at 300 K": {"pure": 21.3, "with_defects": 16.4}, "with boundaries that limit free paths to 100 nm, at 300 K": {"pure": 61.5, "with_defects": 34.4}, "with boundaries that limit free paths to 1000 nm, at 300 K": {"pure": 147, "with_defects": 57.0}}, "below_which_half_of_the_heat_is_carried_by_relaxation_times_at_300_K": {"frequency_THz": {"pure": 3.5}, "free_path_nm": {"pure": 350}}, "mean_scattering_rates_of_phonons_at_300_K_per_ns": {"1 THz": {"by_the_defects": 0.24, "by_their_mass_alone": 0.14, "by_their_bonds_alone": 0.071, "in_the_pure_crystal": 1.3}, "1.5 THz": {"by_the_defects": 1.9, "by_their_mass_alone": 0.86, "by_their_bonds_alone": 0.39, "in_the_pure_crystal": 2.2}, "2 THz": {"by_the_defects": 16, "by_their_mass_alone": 3.9, "by_their_bonds_alone": 1.4, "in_the_pure_crystal": 3.9}, "3 THz": {"by_the_defects": 160, "by_their_mass_alone": 73, "by_their_bonds_alone": 16, "in_the_pure_crystal": 12}, "4 THz": {"by_the_defects": 59, "by_their_mass_alone": 81, "by_their_bonds_alone": 48, "in_the_pure_crystal": 30}, "6 THz": {"by_the_defects": 42, "by_their_mass_alone": 32, "by_their_bonds_alone": 23, "in_the_pure_crystal": 27}}}, "lowest_resonance": {"frequency_THz": 2.5}, "the_guest's_neighbours": [{"to": "3 N", "distance_Å": 1.99, "stretching_constant_eV_per_Å2": 13.7}, {"to": "1 N", "distance_Å": 2.03, "stretching_constant_eV_per_Å2": 11.8}], "Ga's_neighbours_in_the_pure_crystal": [{"to": "4 N", "distance_Å": 1.95, "stretching_constant_eV_per_Å2": 8.2}], "principal_stiffnesses_against_moving_that_atom_alone_eV_per_Å2": {"W": [20.7, 26.7, 26.7], "Ga in the pure crystal": [18.7, 19.2, 19.2]}}, "HSE06": {"mean_conductivity_at_300_K_without_free_carriers_W_per_m_K": {"pure": 234, "1e17 per cm³": 233, "1e18 per cm³": 225, "1e19 per cm³": 183, "1e20 per cm³": 93.5, "1e21 per cm³": 30.3}, "defects_per_cm3_that_lower_it_by": {"a tenth": 3e+18, "half": 5.6e+19}, "with_1e20_defects_per_cm3": {"fall_at_300_K_percent": 60, "added_thermal_resistivity_at_300_K_m_K_per_kW": 6.4, "conductivity_at_300_K_with_part_of_the_scattering_W_per_m_K": {"the change of mass alone": 113, "the change of the bonds alone": 151}, "other_conductivities_W_per_m_K": {"across c, at 300 K": {"pure": 235, "with_defects": 94.5}, "along c, at 300 K": {"pure": 234, "with_defects": 91.5}, "at 200 K": {"pure": 390, "with_defects": 124}, "at 400 K": {"pure": 167, "with_defects": 76.8}, "at 600 K": {"pure": 104, "with_defects": 57.3}, "with boundaries that limit free paths to 20 nm, at 300 K": {"pure": 21.5, "with_defects": 16.6}, "with boundaries that limit free paths to 100 nm, at 300 K": {"pure": 60.9, "with_defects": 34.5}, "with boundaries that limit free paths to 1000 nm, at 300 K": {"pure": 144, "with_defects": 56.8}}, "below_which_half_of_the_heat_is_carried_by_relaxation_times_at_300_K": {"frequency_THz": {"pure": 3.4}, "free_path_nm": {"pure": 370}}, "mean_scattering_rates_of_phonons_at_300_K_per_ns": {"1 THz": {"by_the_defects": 0.26, "by_their_mass_alone": 0.13, "by_their_bonds_alone": 0.082, "in_the_pure_crystal": 1.2}, "1.5 THz": {"by_the_defects": 2.2, "by_their_mass_alone": 0.82, "by_their_bonds_alone": 0.46, "in_the_pure_crystal": 2.1}, "2 THz": {"by_the_defects": 23, "by_their_mass_alone": 3.6, "by_their_bonds_alone": 1.7, "in_the_pure_crystal": 3.9}, "3 THz": {"by_the_defects": 170, "by_their_mass_alone": 66, "by_their_bonds_alone": 26, "in_the_pure_crystal": 12}, "4 THz": {"by_the_defects": 58, "by_their_mass_alone": 90, "by_their_bonds_alone": 52, "in_the_pure_crystal": 30}, "6 THz": {"by_the_defects": 43, "by_their_mass_alone": 33, "by_their_bonds_alone": 25, "in_the_pure_crystal": 29}}}, "lowest_resonance": {"frequency_THz": 2.4}, "the_guest's_neighbours": [{"to": "3 N", "distance_Å": 1.98, "stretching_constant_eV_per_Å2": 14.1}, {"to": "1 N", "distance_Å": 2.03, "stretching_constant_eV_per_Å2": 11.8}], "Ga's_neighbours_in_the_pure_crystal": [{"to": "3 N", "distance_Å": 1.94, "stretching_constant_eV_per_Å2": 8.1}, {"to": "1 N", "distance_Å": 1.95, "stretching_constant_eV_per_Å2": 7.6}], "principal_stiffnesses_against_moving_that_atom_alone_eV_per_Å2": {"W": [20.6, 27.2, 27.2], "Ga in the pure crystal": [18.4, 19.4, 19.4]}}, "PBEsol": {"mean_conductivity_at_300_K_without_free_carriers_W_per_m_K": {"pure": 221, "1e17 per cm³": 220, "1e18 per cm³": 211, "1e19 per cm³": 171, "1e20 per cm³": 85.4, "1e21 per cm³": 27.2}, "defects_per_cm3_that_lower_it_by": {"a tenth": 2.9e+18, "half": 5.3e+19}, "with_1e20_defects_per_cm3": {"fall_at_300_K_percent": 61, "added_thermal_resistivity_at_300_K_m_K_per_kW": 7.2, "conductivity_at_300_K_with_part_of_the_scattering_W_per_m_K": {"the change of mass alone": 107, "the change of the bonds alone": 135}, "other_conductivities_W_per_m_K": {"across c, at 300 K": {"pure": 220, "with_defects": 85.9}, "along c, at 300 K": {"pure": 223, "with_defects": 84.4}, "at 200 K": {"pure": 367, "with_defects": 113}, "at 400 K": {"pure": 157, "with_defects": 70.4}, "at 600 K": {"pure": 97.0, "with_defects": 52.6}, "with boundaries that limit free paths to 20 nm, at 300 K": {"pure": 20.6, "with_defects": 15.7}, "with boundaries that limit free paths to 100 nm, at 300 K": {"pure": 58.6, "with_defects": 32.4}, "with boundaries that limit free paths to 1000 nm, at 300 K": {"pure": 138, "with_defects": 52.8}}, "below_which_half_of_the_heat_is_carried_by_relaxation_times_at_300_K": {"frequency_THz": {"pure": 3.4}, "free_path_nm": {"pure": 350}}, "mean_scattering_rates_of_phonons_at_300_K_per_ns": {"1 THz": {"by_the_defects": 0.32, "by_their_mass_alone": 0.15, "by_their_bonds_alone": 0.11, "in_the_pure_crystal": 1.3}, "1.5 THz": {"by_the_defects": 2.8, "by_their_mass_alone": 0.95, "by_their_bonds_alone": 0.61, "in_the_pure_crystal": 2.4}, "2 THz": {"by_the_defects": 45, "by_their_mass_alone": 4.4, "by_their_bonds_alone": 2.4, "in_the_pure_crystal": 4.1}, "3 THz": {"by_the_defects": 160, "by_their_mass_alone": 88, "by_their_bonds_alone": 44, "in_the_pure_crystal": 13}, "4 THz": {"by_the_defects": 51, "by_their_mass_alone": 64, "by_their_bonds_alone": 56, "in_the_pure_crystal": 33}, "6 THz": {"by_the_defects": 44, "by_their_mass_alone": 31, "by_their_bonds_alone": 27, "in_the_pure_crystal": 29}}}, "lowest_resonance": {"frequency_THz": 2.2}, "the_guest's_neighbours": [{"to": "3 N", "distance_Å": 1.97, "stretching_constant_eV_per_Å2": 14.2}, {"to": "1 N", "distance_Å": 2.03, "stretching_constant_eV_per_Å2": 11.8}], "Ga's_neighbours_in_the_pure_crystal": [{"to": "4 N", "distance_Å": 1.95, "stretching_constant_eV_per_Å2": 7.9}], "principal_stiffnesses_against_moving_that_atom_alone_eV_per_Å2": {"W": [19.8, 26.5, 26.5], "Ga in the pure crystal": [17.7, 18.4, 18.4]}}}, "agreement": "At 300 K, 1e20 of these defects per cm³ lower the mean conductivity by 61% in r²SCAN, 60% in HSE06 and 61% in PBEsol. So the methods agree closely on the added resistivity, whose largest value is 1.12 times the smallest. Beside that of the Ga that it replaces, the guest's mean stiffness is 30% higher in r²SCAN, 31% higher in HSE06 and 34% higher in PBEsol. In every method the change of mass alone scatters more than that of the bonds. The lowest resonance is at 2.5 THz in r²SCAN, 2.4 THz in HSE06 and 2.2 THz in PBEsol.", "structure": {"host": {"cell_in_Å": {"r²SCAN": {"a": 3.189, "c": 5.193}, "HSE06": {"a": 3.184, "c": 5.18}, "PBEsol": {"a": 3.181, "c": 5.182}}, "sites_in_r²SCAN": [["Ga", "2b", 0.3333, 0.6667, 0.0], ["N", "2b", 0.3333, 0.6667, 0.3768]], "starting_structure": "a calculated one from the Materials Project"}, "the_guest's_place_in_r²SCAN_as_fractions_of_the_cell": [0.333, 0.666, 0.984], "nearby_atoms_in_r²SCAN_in_Å_from_the_guest_with_x_along_a_and_y_in_the_plane_of_a_and_b": [["W", 0.0, 0.0, 0.0], ["N", -1.65, -0.95, -0.57], ["N", 1.65, -0.95, -0.57], ["N", 0.0, 1.9, -0.57], ["N", 0.0, 0.0, 2.03], ["N", 0.0, 0.0, -3.1], ["Ga", 1.63, -0.94, -2.56], ["Ga", 0.0, 1.88, -2.56], ["Ga", -1.63, -0.94, -2.56], ["Ga", -1.63, 2.8, 0.1], ["Ga", 1.62, -2.81, 0.1], ["Ga", 3.24, 0.01, 0.1], ["Ga", 1.63, 2.8, 0.1], ["Ga", -3.24, 0.01, 0.1], ["Ga", -1.61, -2.81, 0.1], ["Ga", 1.61, -0.93, 2.7], ["Ga", 0.0, 1.86, 2.7], ["Ga", -1.61, -0.93, 2.7]]}, "notes": {"on all the methods": ["These values are for this defect alone, spread at random, with no clusters or precipitates. The higher concentrations may be far more than the crystal can dissolve.", "A charged defect comes with free carriers or with other defects that balance its charge, and their own scattering is left out, as is any heat that carriers conduct. For a shallow dopant, the free carriers can scatter more than the dopant does.", "The charge's pull on the ions is included only within the supercell. In 16 tests in r²SCAN, carrying it on to 11 Å by Coulomb's law typically raised the added resistivity by about 10% (from −4 to +21%), so it's probably a little low here, unless other charges screen that pull. The rates at the lowest frequencies typically rose by half, and at most nearly threefold, while some others fell. In 56 more tests it moved the lowest resonance by over 10% in about a tenth, and at most by a factor of two.", "Scattering by the defect's spin, or by its hopping between equivalent distortions, is left out.", "Spin–orbit coupling is left out.", "In r²SCAN, the added resistivity at 1e20 per cm³ changes by 1.7% without the finest mesh of wavevectors, by relaxation times, and by 2.3% if the second neighbours' own force constants come from the strain alone.", "In the small supercell, one k-point leaves a force of up to 0.10 eV/Å in r²SCAN on the structure that was relaxed with several. So the defect feels its periodic images strongly there, and the other methods' differences from r²SCAN are less sure.", "The pure crystal's own force constants and scattering rates were calculated once beforehand, in 599 core-hours, which the runs below leave out.", "VASP prints its BRMIX warning once in a charged cell's first, rough run, since that starts from neutral atoms' density. That one is harmless."]}, "run_times": ["r²SCAN relaxation in VASP, 3 runs (72 to 192 atoms): 790 to 6,903 s each on 32 vCPUs (AMD EPYC).", "r²SCAN relaxation in VASP (72 atoms): 556 s on 16 vCPUs (AMD EPYC).", "r²SCAN force constants in VASP, 7 runs (72 atoms): 976 to 2,332 s each on 16 vCPUs (AMD EPYC).", "the change in the force constants, and the supercell's stability, 4 runs: 1 to 2 s each on 4 vCPUs (AMD EPYC, Intel Xeon).", "r²SCAN force constants in VASP, 3 runs (192 atoms): 6,981 to 14,137 s each on 32 vCPUs (AMD EPYC, Intel Xeon).", "the T-matrix, and the Boltzmann equation in phono3py, 3 runs: 242 to 284 s each on 16 vCPUs (AMD EPYC).", "the scattering's phase shifts, for any resonances, 3 runs: 69 to 87 s each on 16 vCPUs (Intel Xeon).", "HSE06 relaxation in VASP (72 atoms): 1,343 s on 32 vCPUs (AMD EPYC).", "HSE06 single point, with the orbitals' phases, in VASP (72 atoms): 574 s on 32 vCPUs (AMD EPYC).", "HSE06 force constants in VASP, 3 runs (72 atoms): 3,172 to 3,532 s each on 32 vCPUs (AMD EPYC).", "PBEsol relaxation in VASP (72 atoms): 297 s on 16 vCPUs (AMD EPYC).", "PBEsol force constants in VASP (72 atoms): 1,412 s on 16 vCPUs (AMD EPYC)."]}